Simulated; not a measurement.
{"formula": "LaNi2Al3", "space_group": "Cmcm", "property": "surface energy and work function", "of": {"face": "(1 1 0)", "terminations": ["half a plane of Al, with Al at 0.29 Å beneath it as cut", "half a plane of Al, with La at 0.78 Å beneath it as cut"]}, "method": {"name": "r²SCAN on a slab", "program": "dft", "known_error": "In our r²SCAN tests, work functions were 0.2 eV too low on average and up to 0.7 (37 faces of 16 crystals), and five elements' mean surface energies within 21% of measurement; compounds' are untested."}, "notes": ["The slab has no spin, so any moment that Ni would take up at the face is left out.", "The surface stress is rough: in our test on one face of a metal, it went from 0.8 to 1.9 N/m with the mesh and the thickness.", "The cut leaves half of one plane on each side, and a face that ends in a whole plane can have very different values.", "The slab's two sides differ, so its energy and stress are their means, and any pair of numbers is in the order of the terminations.", "The slab is bare and stoichiometric. A learned potential (PET-OMat) chose its cut and starting positions, from which r²SCAN relaxed it, with its middle held. A reconstruction may have been missed, and no other thickness was tried."], "caution": "The crystal's structure or ground state is in some doubt; see the notes after the results.", "values": {"mean_surface_energy_J_per_m2": 1.56, "work_function_eV": [3.55, 2.86], "mean_tensile_surface_stress_averaged_over_directions_N_per_m": 1.3, "outer_atoms_move_out_from_slab_middle_A": [{"Al": -0.17}, {"Al": -0.1}]}, "structure": {"cell": {"a": 10.213, "b": 7.765, "c": 5.098}, "sites": [["La", "4c", 0, 0.1499, 0.25], ["Ni", "8e", 0.3014, 0, 0], ["Al", "4c", 0, 0.5623, 0.25], ["Al", "8g", 0.1993, 0.7772, 0.25]], "relaxed_in": "r²SCAN", "starting_structure": "a measured one from the Crystallography Open Database", "slab": {"atoms": 48, "thickness_A": 12.4, "surface_cell": {"a": 5.1, "b": 12.83, "gamma": 90.0}}}, "ground_state": {"method": "r²SCAN", "program": "dft", "energy_above_hull_meV_per_atom": 0, "magnetic_order": "none"}, "notes_on_the_results": {"notes": ["The cut breaks 18.3 La–Al (3.23 to 3.54 Å), 12.2 La–Ni (3.53 Å), 12.2 Ni–Al (2.39 to 2.50 Å), 6.1 La–La (3.45 Å) and 4.6 Al–Al (2.63 to 2.78 Å) bonds per nm², for the two new faces together.", "Another cut of this face gives 1.55 J/m², as the mean of its two sides.", "Another cut of this face gives 1.61 J/m².", "The remaining notes are on the crystal's structure and ground state.", "Learned potentials relaxed some other structures of this formula and put them higher, and DFT didn't calculate them, so one may still be lower."]}, "run_times": {"this_property": ["The learned potential PET-OMat, first guess at the structure, which DFT may not use (12 atoms): 8 s on 4 vCPUs (AMD EPYC).", "The learned potential PET-OMat, screening and relaxations of candidate slabs, 3 runs (at most 112 atoms): from 76 s (1 face) to 5.3 min (14 faces) on 16 vCPUs (AMD EPYC), summing to 8.0 min.", "r²SCAN relaxation in a fixed cell, 6 runs (cell with vacuum, 5 steps): from 28 s (24 atoms, 48 k-points) to 82 s (48 atoms, 24 k-points) on 16 vCPUs (AMD EPYC), summing to 4.9 min.", "r²SCAN single point, 10 runs: from 20 s (24 atoms, 99 k-points, cell with vacuum) to 92 s (48 atoms, 55 k-points, cell with vacuum) on 16 vCPUs (AMD EPYC), summing to 6.4 min.", "Together these used 5.1 vCPU-hours.", "These runs were for 6 cuts of its faces together."]}}